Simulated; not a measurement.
{"material": "amorphous SiO₂/largely crystalline HfO₂ with an oxide layer of 75% Sr and 25% In", "family": "dipole layers between amorphous silica and largely crystalline hafnia", "design": {"dopant": "Sr", "codopant": "In", "share": 25}, "added_cations_1e14_per_cm2": {"In": 1.81, "Sr": 5.44}, "method": "Learned potentials made this structure. NEP89 quenched the two films, and PET-MAD relaxed them, and then, with every mass set to 25 u, melted the middle of the stack at 5000 K, held it at 3200 K for 4.5 ps, cooled it to 1400 K in 9 ps and then to 100 K, and relaxed it. r²SCAN at 500 eV (PAW, Γ point, dipole correction) then relaxed it for up to 12 steps, towards 0.12 eV/Å. Atoms tagged 0 stayed where the potentials put them, and those tagged 2 moved as one body. The undoped stacks' and crystalline oxides' values were calculated beforehand in the DFT code, with the same PAW files. A threshold shift is the vacuum step of a blank, which is the same stack with a layer of HfO₂, less this stack's.", "check_against_measurements": "This method missed its check: for six elements, differences between mean shifts were 0.32 V off, where 0.25 was allowed and predicting no change gives 0.44. That supports a large change's direction, and not its size. The other quantities are unchecked. No measured shift was compared for In. Measured with Sr alone, in other stacks: the most negative of five caps of unknown dose (Kirsch et al., Applied Physics Letters, 2008), whose shifts were 0.25 to 0.6 V in size (Sivasubramani et al., VLSI Symposium 2007).", "limits": "There is no silicon channel, gate metal or fixed charge, and the layer was put at the interface by hand. The potentials have no explicit long-range electrostatics. PET-MAD's energies favour large dipoles more than r²SCAN's do, so it probably exaggerates differences between layers. The slab's free faces can set its gap. The melt's height is fixed by an assumed volume for each oxide, which the added thickness mostly repeats.", "note": "This is one small glass. Its step scatters from glass to glass by 0.6 to 1.2 V, depending on the layer, so only the mean of many is a prediction. A state's shares are as the DFT code divides it among the atoms, and another division would give other shares.", "zero_of_the_shifts": "The blank only adds HfO₂ to HfO₂, which should shift nothing, yet its vacuum step lies 0.26 ± 0.05 V from that of the stack with no layer, for an unknown cause. So the zero of these shifts is unsure by about that much, and those from the blank were mostly more negative than the measured ones.", "threshold_shift_of_all_cells_V": {"mean": -1.067, "standard_error": 0.08, "cells": 127, "mean_from_the_stack_with_no_layer": -0.805}, "r2SCAN": {"vacuum_step_hafnia_less_silica_eV": -0.29, "slab_gap_eV": 3.991, "highest_filled_state_shares": {"Si": 0.0, "O": 0.92, "Hf": 0.05, "Sr": 0.0, "In": 0.03}, "lowest_empty_state_shares": {"Si": 0.09, "O": 0.63, "Hf": 0.06, "Sr": 0.08, "In": 0.14}, "threshold_shift_V": -1.542, "largest_force_left_eV_per_angstrom": 0.045, "dopants": {"In": {"effective_coordination_number": 4.77, "oxygen_bond_angstrom": 2.103, "share_of_its_oxygens_on_Si": 0.44, "share_of_its_oxygens_on_Hf": 0.56}, "Sr": {"effective_coordination_number": 5.56, "oxygen_bond_angstrom": 2.559, "share_of_its_oxygens_on_Si": 0.48, "share_of_its_oxygens_on_Hf": 0.74}}, "Si_O_Si_bridges": 41, "oxygens_on_one_Si": 14, "O_O_bonds": 0}, "structure_from_the_learned_potentials": {"cell_angstrom": [10.5, 10.5, 29.0], "elements": "Si O O O O Si O Si O O O O O O O O Si O O O O Si Si O Si Si Si Si O O O O O O O O O Si O O O Si Si O O O Si O Si Si Si Si O O Si O O O O O O O Si Si O O Si Si O Si O O Hf O O O Hf O O Hf O Hf Hf Hf O O O Hf Hf Hf O O O O O O O O O O O Hf O Hf Hf O O O Hf Hf O Hf O Hf O O O O O Hf Hf O O O O O Hf O O O O Hf Hf O Hf O O O O O O O Hf Hf Sr O O O O O O Sr Sr In Sr O Sr O In Sr O", "tags": "11111001100110100000000001110111011111111100100110011011011010110000000121211111112121121212121212212222112111111121222221222111221221112222122211111111111111111", "positions_angstrom": [[10.031, 10.12, 10.935], [6.91, 1.95, 13.053], [7.424, 3.69, 15.576], [6.683, 5.444, 9.273], [4.861, 3.117, 13.773], [8.188, 0.898, 6.748], [1.486, 5.811, 5.1], [3.833, 1.152, 11.482], [8.935, 7.472, 13.048], [5.612, 6.841, 7.096], [10.018, 4.666, 8.359], [8.253, 3.295, 10.042], [2.977, 6.938, 11.799], [2.063, 1.444, 7.72], [8.944, 9.156, 10.203], [3.98, 1.221, 5.771], [5.26, 0.381, 6.342], [0.76, 6.857, 7.415], [5.217, 0.581, 7.942], [10.128, 4.132, 5.852], [8.543, 2.496, 7.075], [6.962, 6.324, 7.895], [1.515, 7.2, 6.009], [6.756, 0.891, 5.936], [4.861, 9.972, 9.05], [5.814, 2.964, 12.443], [9.616, 2.429, 10.277], [7.612, 9.783, 15.128], [9.312, 0.175, 5.774], [3.994, 10.474, 10.324], [8.534, 5.735, 11.079], [2.234, 4.465, 12.025], [3.102, 7.544, 6.222], [10.44, 9.552, 12.394], [2.418, 1.911, 11.22], [3.993, 0.467, 12.951], [6.28, 9.405, 9.708], [1.894, 5.908, 11.255], [0.918, 10.32, 10.067], [10.38, 1.86, 8.958], [4.999, 2.242, 11.22], [1.51, 2.979, 12.064], [1.259, 4.335, 5.813], [4.125, 8.691, 8.357], [1.631, 5.72, 9.67], [7.865, 5.227, 7.029], [2.407, 1.551, 6.089], [0.459, 6.319, 11.973], [9.41, 6.032, 12.401], [0.943, 5.465, 8.236], [9.067, 4.085, 7.108], [7.776, 9.16, 9.066], [9.312, 1.078, 11.176], [0.387, 9.993, 7.639], [9.969, 8.583, 13.61], [6.627, 9.779, 13.854], [1.448, 0.438, 5.393], [7.585, 0.874, 15.549], [1.76, 5.567, 16.434], [7.754, 7.709, 8.327], [0.122, 3.29, 11.207], [8.077, 10.421, 8.094], [7.455, 4.676, 10.5], [1.135, 4.053, 16.622], [0.643, 8.482, 5.456], [5.111, 9.277, 6.017], [0.287, 9.986, 6.016], [4.492, 8.036, 6.9], [2.027, 2.975, 5.356], [0.948, 0.635, 8.64], [1.867, 4.512, 7.316], [1.156, 2.386, 13.491], [8.487, 9.742, 22.362], [0.658, 6.089, 19.807], [4.606, 9.735, 23.848], [9.074, 2.772, 20.279], [9.675, 0.857, 19.715], [3.752, 7.617, 17.884], [2.296, 2.931, 16.433], [2.208, 6.115, 18.478], [7.106, 8.749, 16.24], [4.704, 7.803, 19.731], [0.652, 0.98, 23.459], [7.341, 2.663, 17.368], [7.372, 0.993, 22.079], [8.652, 6.375, 20.03], [9.098, 8.51, 18.259], [5.904, 0.988, 23.472], [7.499, 7.137, 18.142], [3.244, 6.226, 22.368], [6.162, 8.66, 18.685], [1.797, 9.728, 23.886], [6.016, 6.166, 19.54], [4.606, 6.23, 23.85], [9.268, 4.92, 13.541], [1.799, 6.225, 23.887], [8.579, 9.79, 20.355], [7.052, 6.242, 23.9], [1.801, 2.727, 23.886], [3.538, 9.468, 20.112], [4.656, 4.486, 21.885], [0.654, 7.979, 23.463], [4.652, 0.983, 21.887], [0.653, 4.478, 23.462], [2.664, 2.548, 18.492], [3.544, 0.84, 18.167], [4.609, 2.738, 23.842], [3.417, 6.194, 20.193], [5.68, 1.176, 14.684], [10.195, 7.986, 19.815], [0.94, 4.108, 18.305], [2.068, 9.983, 18.61], [3.516, 2.905, 20.258], [9.678, 4.593, 19.588], [9.899, 0.992, 21.875], [1.239, 10.019, 16.745], [9.904, 7.987, 21.88], [4.656, 7.978, 21.89], [9.856, 9.742, 23.833], [5.903, 4.488, 23.474], [8.49, 6.242, 22.368], [8.441, 4.388, 18.04], [7.374, 7.99, 22.082], [7.052, 2.739, 23.894], [7.049, 9.739, 23.892], [4.597, 10.096, 15.576], [4.962, 4.452, 19.767], [3.695, 4.524, 18.183], [2.126, 0.978, 22.071], [9.858, 6.236, 23.841], [5.53, 2.188, 16.423], [8.488, 2.742, 22.364], [3.242, 9.729, 22.369], [8.352, 1.201, 18.233], [5.076, 8.215, 16.327], [4.358, 7.248, 14.782], [9.901, 4.49, 21.879], [2.13, 7.977, 22.078], [7.374, 4.495, 22.084], [2.126, 4.478, 22.073], [1.072, 1.4, 18.903], [9.86, 2.738, 23.835], [5.905, 7.985, 23.477], [3.242, 2.73, 22.364], [4.975, 4.538, 15.842], [10.325, 3.703, 15.816], [0.676, 8.014, 14.508], [6.199, 6.448, 16.802], [1.253, 7.94, 18.306], [6.444, 4.3, 11.721], [9.127, 6.774, 16.644], [2.354, 0.836, 15.073], [9.138, 2.4, 13.918], [10.433, 8.423, 16.566], [2.258, 6.277, 14.128], [6.123, 3.052, 18.99], [5.705, 0.62, 19.593], [0.636, 9.766, 20.01], [8.79, 5.139, 15.623], [4.79, 8.59, 12.683], [9.2, 9.493, 14.76]]}, "structure_after_r2SCAN": {"cell_angstrom": [10.5, 10.5, 29.0], "elements": "Si O O O O Si O Si O O O O O O O O Si O O O O Si Si O Si Si Si Si O O O O O O O O O Si O O O Si Si O O O Si O Si Si Si Si O O Si O O O O O O O Si Si O O Si Si O Si O O Hf O O O Hf O O Hf O Hf Hf Hf O O O Hf Hf Hf O O O O O O O O O O O Hf O Hf Hf O O O Hf Hf O Hf O Hf O O O O O Hf Hf O O O O O Hf O O O O Hf Hf O Hf O O O O O O O Hf Hf Sr O O O O O O Sr Sr In Sr O Sr O In Sr O", "tags": "11111001100110100000000001110111011111111100100110011011011010110000000121211111112121121212121212212222112111111121222221222111221221112222122211111111111111111", "positions_angstrom": [[10.036, 10.152, 10.897], [6.91, 1.994, 12.882], [7.403, 3.75, 15.359], [6.647, 5.448, 9.242], [4.847, 3.159, 13.624], [8.188, 0.898, 6.748], [1.486, 5.811, 5.1], [3.836, 1.245, 11.374], [8.946, 7.522, 12.918], [5.612, 6.841, 7.096], [10.018, 4.666, 8.359], [8.244, 3.316, 9.99], [3.01, 6.978, 11.712], [2.063, 1.444, 7.72], [8.949, 9.173, 10.187], [3.98, 1.221, 5.771], [5.26, 0.381, 6.342], [0.76, 6.857, 7.415], [5.217, 0.581, 7.942], [10.128, 4.132, 5.852], [8.543, 2.496, 7.075], [6.962, 6.324, 7.895], [1.515, 7.2, 6.009], [6.756, 0.891, 5.936], [4.861, 9.972, 9.05], [5.812, 3.019, 12.315], [9.611, 2.453, 10.223], [7.628, 9.837, 14.937], [9.312, 0.175, 5.774], [3.972, 10.511, 10.276], [8.558, 5.788, 10.952], [2.226, 4.507, 11.99], [3.102, 7.544, 6.222], [10.501, 9.585, 12.323], [2.422, 1.994, 11.086], [4.006, 0.581, 12.842], [6.277, 9.408, 9.701], [1.923, 5.947, 11.199], [0.936, 10.335, 10.053], [10.36, 1.85, 8.91], [4.999, 2.328, 11.068], [1.503, 3.024, 11.965], [1.259, 4.335, 5.813], [4.125, 8.691, 8.357], [1.681, 5.717, 9.625], [7.865, 5.227, 7.029], [2.407, 1.551, 6.089], [0.478, 6.382, 11.864], [9.432, 6.085, 12.282], [0.943, 5.465, 8.236], [9.067, 4.085, 7.108], [7.774, 9.162, 9.065], [9.321, 1.11, 11.132], [0.387, 9.993, 7.639], [9.988, 8.611, 13.506], [6.667, 9.825, 13.646], [1.448, 0.438, 5.393], [7.598, 0.924, 15.351], [1.674, 5.636, 16.271], [7.754, 7.709, 8.327], [0.128, 3.344, 11.1], [8.077, 10.421, 8.094], [7.469, 4.709, 10.447], [1.096, 4.106, 16.454], [0.643, 8.482, 5.456], [5.111, 9.277, 6.017], [0.287, 9.986, 6.016], [4.492, 8.036, 6.9], [2.027, 2.975, 5.356], [0.948, 0.635, 8.64], [1.867, 4.512, 7.316], [1.133, 2.377, 13.359], [8.522, 9.832, 22.136], [0.673, 6.158, 19.58], [4.642, 9.826, 23.622], [9.078, 2.857, 20.056], [9.684, 0.941, 19.503], [3.771, 7.638, 17.667], [2.292, 3.029, 16.224], [2.224, 6.191, 18.269], [7.122, 8.803, 16.04], [4.715, 7.882, 19.514], [0.688, 1.071, 23.233], [7.347, 2.736, 17.165], [7.407, 1.084, 21.853], [8.674, 6.464, 19.8], [9.112, 8.601, 18.07], [5.939, 1.078, 23.246], [7.529, 7.224, 17.951], [3.28, 6.316, 22.142], [6.138, 8.739, 18.427], [1.833, 9.818, 23.66], [6.036, 6.26, 19.329], [4.642, 6.32, 23.624], [9.271, 4.958, 13.395], [1.834, 6.316, 23.661], [8.569, 9.899, 20.131], [7.087, 6.332, 23.674], [1.837, 2.817, 23.66], [3.563, 9.56, 19.876], [4.692, 4.576, 21.659], [0.69, 8.069, 23.237], [4.688, 1.074, 21.661], [0.689, 4.569, 23.236], [2.677, 2.629, 18.277], [3.538, 0.926, 17.909], [4.645, 2.828, 23.616], [3.438, 6.272, 19.978], [5.68, 1.216, 14.513], [10.226, 8.056, 19.61], [0.932, 4.132, 18.13], [2.07, 10.085, 18.418], [3.547, 2.988, 20.027], [9.687, 4.668, 19.376], [9.935, 1.083, 21.649], [1.238, 10.095, 16.555], [9.939, 8.077, 21.654], [4.692, 8.068, 21.664], [9.892, 9.832, 23.607], [5.938, 4.578, 23.248], [8.525, 6.332, 22.142], [8.46, 4.461, 17.818], [7.41, 8.08, 21.856], [7.088, 2.83, 23.668], [7.084, 9.83, 23.666], [4.618, 10.098, 15.35], [4.966, 4.553, 19.551], [3.708, 4.611, 17.955], [2.161, 1.069, 21.845], [9.893, 6.327, 23.615], [5.532, 2.216, 16.244], [8.523, 2.833, 22.138], [3.278, 9.82, 22.143], [8.358, 1.285, 18.021], [5.11, 8.24, 16.157], [4.381, 7.242, 14.632], [9.936, 4.58, 21.653], [2.165, 8.067, 21.852], [7.41, 4.585, 21.858], [2.161, 4.568, 21.847], [1.09, 1.48, 18.7], [9.895, 2.828, 23.609], [5.941, 8.076, 23.251], [3.278, 2.82, 22.138], [5.011, 4.61, 15.646], [10.285, 3.732, 15.66], [0.695, 8.032, 14.385], [6.261, 6.493, 16.594], [1.301, 8.035, 18.132], [6.453, 4.378, 11.663], [9.147, 6.848, 16.464], [2.379, 0.91, 14.936], [9.131, 2.423, 13.799], [10.452, 8.484, 16.407], [2.27, 6.309, 14.033], [6.135, 3.166, 18.761], [5.72, 0.706, 19.355], [0.633, 9.849, 19.808], [8.764, 5.203, 15.475], [4.752, 8.662, 12.615], [9.223, 9.551, 14.615]]}, "run_times": ["melt and quench of 2 cells with the learned potential PET-MAD, 64 runs (161 atoms): 3,834 to 8,552 s each on 4 vCPUs (AMD EPYC).", "r²SCAN relaxation, 128 runs (161 atoms): 103 to 1,333 s each on 16 vCPUs (AMD EPYC, Intel Xeon).", "HSE06 single point, 4 runs (161 atoms): 414 to 574 s each on 16 vCPUs (AMD EPYC)."]}